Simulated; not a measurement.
{"formula": "CuPSe4", "space_group": "C2/c", "property": "effective masses", "method": {"name": "r²SCAN+rVV10 without spin–orbit coupling or phonons, as the bare bands' conductivity masses, averaged over each edge's carriers at 300 K", "program": "The DFT code and BoltzTraP2 26.3.1"}, "notes": ["A carrier's mass is the harmonic mean over directions.", "The distance to the next band is the least at one k-point, among the states within 0.1 eV of the edge.", "Coordinates of k are in the reciprocal axes of the conventional cell.", "The remaining notes are on the crystal's structure and ground state.", "r²SCAN+rVV10 puts Cu's and Ag's filled d levels too high, so such a compound's gap is typically 0.6 to 1.1 eV too narrow, and can close."], "caution": "Some of these results are doubtful; see the notes after them.", "structure": {"cell": {"a": 12.777, "b": 9, "c": 5.842, "beta": 105.59}, "sites": [["Cu", "4c", 0.25, 0.25, 0], ["P", "4e", 0, 0.7482, 0.25], ["Se", "8f", 0.0992, 0.3743, 0.0601], ["Se", "8f", 0.1354, 0.1288, 0.6717]], "relaxed_in": "r²SCAN+rVV10", "starting_structure": "a calculated one from the Alexandria database"}, "values": {"electron_mass_mₑ": 0.87, "electron_masses_by_direction_mₑ": {"at 3° from a": 0.5, "along b": 0.94, "at 3° from the normal to the ab plane": 2.4}, "electron_density_of_states_mass_mₑ": 3.1, "effective_density_of_conduction_states_at_300_K_per_cm3": 1.4e+20, "conduction_bottom_at": "Γ", "distance_to_the_next_conduction_band_eV": 0.01, "hole_mass_mₑ": 1.9, "hole_masses_by_direction_mₑ": {"at 7° from c": 1.3, "along b": 1.8, "at 7° from the normal to the bc plane": 5.2}, "hole_density_of_states_mass_mₑ": 3.7, "effective_density_of_valence_states_at_300_K_per_cm3": 1.8e+20, "valence_top_at": "near k = (1.11, 0, −0.44)", "distance_to_the_next_valence_band_eV": 0.0}, "ground_state": {"method": "r²SCAN+rVV10", "program": "dft", "energy_above_hull_meV_per_atom": 45, "magnetic_order": "none"}, "notes_on_the_results": {"notes": ["HSE06 puts the valence top near k = (0.61, 0, −0.4), so the holes' masses may differ from these.", "The gap of these bands, 0.74 eV, is well under HSE06's with spin–orbit coupling, 1.26, so their edges may be other states than the real ones, or have other shapes.", "The remaining notes are on the crystal's structure and ground state.", "The crystal's relaxation began in space group P-1 with 12 atoms in the primitive cell, and ended within 0.03 Å of the higher symmetry of space group C2/c."], "on_the_method": {"known_error": "These bands' gap is far from HSE06's, which our tests don't cover, and a light band's mass can then be off by a factor of two or more."}}, "run_times": {"this_property": ["r²SCAN+rVV10 single point with band energies, 6 runs (12 atoms, 72 k-points): from 9 s (bands at 2 k-points) to 34 s (bands at 320 k-points) on 16 vCPUs (AMD EPYC), summing to 2.4 min.", "BoltzTraP2, band interpolation and Boltzmann transport (12 atoms, 6 bands, 622 irreducible k-points): 7 s on 4 vCPUs (Intel Xeon).", "Together these used 39 vCPU-minutes."]}}